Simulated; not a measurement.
{"property": "capture of carriers at a defect's level", "host": "wurtzite AlN", "formula": "AlN", "space_group": "P6_3mc", "defect": "Ca on a site of Al next to a vacancy of Al", "symbol": "Ca_Al–v_Al", "level": "(-1/-2)", "method": "Every value is calculated by DFT, and not measured, in our plane-wave PAW DFT code. Each is under its method's name: the screened hybrid HSE06; DD-r²SCAN, which is r²SCAN with a share of 1/ε∞ = 0.236 of unscreened exact exchange; the middle-range hybrid HISS; or plain r²SCAN, whose gap is too narrow. The cell has 160 sites, on r²SCAN's lattice, with one mean-value k-point and smooth cutoffs centred on 480 eV (HSE06 and HISS) and 510 eV (DD-r²SCAN and r²SCAN). Each charge's start came from a search of many sites, shapes and spins in r²SCAN and HSE06, on an earlier build. HSE06 relaxed those starts. To find two states that a downhill path joins, one charge's structure is then given the other charge and relaxed. Each method relaxed both states at those spins, and followed each along the line through the minima, with closed shells kept unpolarised. Lower electronic states were searched for at both minima's structures, and not at the other points. The points take a looser SCF tolerance than the default, which moved a test's energy by under 0.2 meV. Where the carrier leaves its orbital on the defect, the difference of the two curves is extended as a straight line. Levels have Kumagai and Oba's correction (Phys. Rev. B 89, 195205), and count from that method's own band edges. The ions beyond the cell are added, as a second vibration that a point charge displaces, to the relaxation energies, Huang–Rhys factors, light, barriers and cross-sections. Cross-sections follow Alkauskas, Yan and Van de Walle (Phys. Rev. B 90, 075202), on each method's anharmonic curves. All take HSE06's electron–phonon coupling with the bands within 26 meV of the edge, uncorrected for the cell's charge, and a point charge's Sommerfeld factor at HSE06's harmonic mean mass. That analysis is by our own code. There is no spin–orbit coupling, dispersion term, vibrational entropy or narrowing of the gap by vibrations.", "lab_check": {"result": "This kind missed most of the marks that were set before it was compared with measurements. Only its levels passed. The figures are HSE06's, mostly for Si, Ge and GaN, and no gate oxide or silicon nitride was checked.", "levels": "Passed in HSE06 and DD-r²SCAN, and missed in the other two. 55 of 57 were found, and missed by 0.13 eV on average (10% of the gap), and by up to 0.67. DD-r²SCAN's missed by 0.13, HISS's by 0.18 and r²SCAN's by 0.28. Differences within a host missed by 0.14 eV, which is 90% of their mean size, though those over 0.2 eV had the right sign in 93% of pairs. The only three in oxides (Ga₂O₃ and ZnO) were all about 0.4 eV too shallow (34 to 71% of their depth). HSE06's gaps of GaN and AlN are 8% too narrow, and the other hybrids' 5 to 16% too wide. Oxides' gaps may be further off.", "relaxation_energies": "Missed. 20 were too large by 0.17 eV on average (53% of the measured mean), as an offset and not a factor, and the other hybrids' were larger still. In GaN about 0.07 eV of that comes from how the measured ones are defined. Changes within a host were good to 28%, and those over 0.1 eV had the right sign in 96% of pairs. Ten phonon energies were 37% too low, largely as they leave out the ions beyond the cell.", "light": "Missed. All 16 energies were too low, by 0.45 eV on average (17%; DD-r²SCAN's missed by 12% and HISS's by 11%) and by up to 1.3 in ZnO, though changes over 0.2 eV within a host all had the right sign. Ten widths in GaN were within 11% on average, but their order was unreliable.", "cross_sections": "Missed badly. 30 of 44 got a value. The 16 that release under three times their relaxation energy were off by a median factor of 10, and by up to 10⁵. The other 14 were off by a median factor of about 6,000, and by up to 10¹⁰ or more, nearly all too low, as were all 7 at attractive centres.", "barriers": "Missed. The cross-sections' own had a value for only 11, which missed by 0.02 eV on average, or as much as their size. Of the 16 classical barriers on the curves, 8 were under 0.1 eV, and the rest were 0.12 to 2.3 eV. So a high barrier or a small cross-section here doesn't show that the real capture is slow."}, "known_error": "A random sample, of 69 levels of 25 defects, was repeated in HSE06 in a cell about twice as large, at one k-point. In gaps over 2 eV the levels moved by 0.3% of the gap on average, the relaxation energies by 1.5% of their mean and the barriers by 5% of theirs. In narrower gaps those were 1.3%, 7% and 27%, the last mostly in a few cases. Cross-sections typically moved under twofold, but at worst by over 10⁵ (in Ge). By the later, fuller set of those repeats, about one in nine distances between the minima, and one in seven Huang–Rhys factors, moved by 10% or more. Searching 26 crossings in all coordinates changed their barriers by about 20% of their mean, and lowered 5 by over 0.1 eV. In a small cell, VASP's HSE06 repeated 172 sums of the two relaxation energies to 0.3% of their mean in the wider gaps, and to 0.5% in the narrower. In one more it ended in another electronic state, and was 55% higher. A barrier that rests on an extended curve is rough. Searching 61 defects again, with three times the random moves, found a lower state at 7 of their 183 stable charges (4%).", "definitions": "Q is the mass-weighted distance along the straight line from the higher charge's minimum (x = 0) to the lower's (x = 1). A charge's relaxation energy is its energy at the other's structure above its own minimum. Its phonon energy is from the cell's curvature along Q about that minimum, and its Huang–Rhys factor counts the phonons in its relaxation. A barrier on the curves is the least classical energy at which the two states meet, with the carrier at its band's edge. Tunnelling or a crossing off the line can make a real activation energy far lower, and a repulsive centre's field adds to it. Marcus's is (released − λ)²/4λ, for the mean relaxation energy λ, where the two are within twofold. A capture is inverted if it releases more than the final charge's relaxation energy. Light's energies are vertical ones, between the level and that band's edge. They're given where they lie in the gap and both charges keep the carrier on the defect, and don't show that it glows. A width is at half height, for a Gaussian. It takes one vibration along the line for all those in the cell, and so is narrower than they would give wherever soft and stiff ones both take part. A cross-section is for direct capture by many phonons alone, into one final structure, and is the coefficient over √(3kT/m), with the density-of-states mass. It leaves out capture through excited or hydrogen-like states, other vibrations, Auger capture and light, so a real one can be far larger. The carrier is taken to be in its band, though many oxides trap holes by themselves. A host's atom between the sites, with an empty site beside it, has sometimes just swung aside by about 1 Å, with its bonds whole. A small v is a vacancy.", "notes_with_values_in_HSE06_unless_they_name_another_method": ["Some of these results are doubtful; see the notes after them."], "band_gap_eV": {"HSE06": 5.59, "DD-r²SCAN": 6.65, "HISS": 6.62, "r²SCAN": 4.91}, "level_above_valence_band_eV": {"HSE06": 4.18, "DD-r²SCAN": 4.65, "HISS": 4.72, "r²SCAN": 3.58}, "distance_between_the_minima_u½Å": {"HSE06": 2.14, "DD-r²SCAN": 2.15, "HISS": 2.13, "r²SCAN": 2.16}, "longest_move_of_an_atom_Å": {"HSE06": 0.24, "DD-r²SCAN": 0.24, "HISS": 0.23, "r²SCAN": 0.25}, "part_of_each_relaxation_energy_from_ions_beyond_the_cell_eV": 0.2, "states": [{"charge": -1, "net_spin_μB": 1, "structure_in_HSE06": "One N lies between the sites, with 1 N at 1.38 Å, 2 Al at 1.98 to 1.99 Å and 1 Ca at 2.40 Å. One Ca lies 0.54 Å from a 4-fold site of Al, with 5 N at 2.21 to 2.95 Å. A 4-fold site of N is empty, 1.01 Å from the N and 1.43 Å from the Ca. A 4-fold site of Al is empty, 1.64 Å from the N and 2.58 Å from the Ca. The two empty sites are 1.89 Å apart. Those two atoms are 2.40 Å apart. Of the host's other atoms, these have drawn apart: Al–N from 1.89 to 3.07 Å.", "relaxation_energy_eV": {"HSE06": 1.24, "DD-r²SCAN": 1.31, "HISS": 1.34, "r²SCAN": 1.22}, "phonon_energy_meV": {"HSE06": 43, "DD-r²SCAN": 44, "HISS": 45, "r²SCAN": 43}, "Huang_Rhys_factor": {"HSE06": 26.0, "DD-r²SCAN": 27.0, "HISS": 27.0, "r²SCAN": 26.0}}, {"charge": -2, "net_spin_μB": 2, "structure_in_HSE06": "One N lies between the sites, with 1 N at 1.36 Å and 2 Al at 1.95 Å. One Ca lies 0.48 Å from a 4-fold site of Al, with 4 N at 2.21 to 2.33 Å. A 4-fold site of Al is empty, 1.54 Å from the N and 2.63 Å from the Ca. A 4-fold site of N is empty, 1.13 Å from the N and 4.31 Å from the Ca. The two empty sites are 1.89 Å apart. Those two atoms are 3.42 Å apart.", "relaxation_energy_eV": {"HSE06": 1.22, "DD-r²SCAN": 1.3, "HISS": 1.33, "r²SCAN": 1.19}, "phonon_energy_meV": {"HSE06": 45, "DD-r²SCAN": 46, "HISS": 47, "r²SCAN": 44}, "Huang_Rhys_factor": {"HSE06": 24.0, "DD-r²SCAN": 25.0, "HISS": 26.0, "r²SCAN": 24.0}}], "electron_capture": {"reaction": "Ca_Al–v_Al(-1) + e⁻ → Ca_Al–v_Al(-2)", "centre": "repulsive", "energy_released_eV": {"HSE06": 1.42, "DD-r²SCAN": 2.0, "HISS": 1.9, "r²SCAN": 1.33}, "barrier_rests_on_an_extended_curve_in": "HSE06 and r²SCAN", "barrier_on_the_curves_eV": {"HSE06": 0.01, "HISS": 0.07, "r²SCAN": 0.01}, "Marcus's_barrier_eV": {"HSE06": 0.01, "DD-r²SCAN": 0.09, "HISS": 0.06, "r²SCAN": 0.0}, "emitted_light_eV": {"HSE06": 0.2, "DD-r²SCAN": 0.7, "HISS": 0.57, "r²SCAN": 0.14}, "absorbed_light_that_frees_the_carrier_eV": {"HSE06": 2.65, "DD-r²SCAN": 3.3, "HISS": 3.24, "r²SCAN": 2.55}, "direct_multiphonon_cross_section_at_300_K_cm²": {"HSE06": 2.8e-16, "DD-r²SCAN": 2.9e-17, "HISS": 7e-17, "r²SCAN": 3.2e-16}, "its_range_among_the_hybrids_in_decades": 1.0, "in_HSE06": {"coupling_eV_per_u½Å": 0.094, "coupling_taken_at": "Ca_Al–v_Al(-2)", "Sommerfeld_factor_at_300_K": 0.0077, "coefficient_at_300_K_cm³_per_s": 6e-09, "cross_section_cm²": {"150 K": 6.8e-17, "450 K": 5.1e-16}, "its_activation_energy_near_300_K_eV": 0.04}}, "hole_capture": {"reaction": "Ca_Al–v_Al(-2) + h⁺ → Ca_Al–v_Al(-1)", "centre": "attractive", "energy_released_eV": {"HSE06": 4.18, "DD-r²SCAN": 4.65, "HISS": 4.72, "r²SCAN": 3.58}, "barrier_rests_on_an_extended_curve_in": "HSE06, DD-r²SCAN, HISS and r²SCAN", "barrier_on_the_curves_eV": {"DD-r²SCAN": "over 2.5", "HISS": "over 2.5"}, "Marcus's_barrier_eV": {"HSE06": 1.78, "DD-r²SCAN": 2.15, "HISS": 2.14, "r²SCAN": 1.17}, "emitted_light_eV": {"HSE06": 2.94, "DD-r²SCAN": 3.34, "HISS": 3.38, "r²SCAN": 2.36}, "its_width_at_0_K_eV": {"HSE06": 0.6, "DD-r²SCAN": 0.63, "HISS": 0.64, "r²SCAN": 0.59}, "absorbed_light_that_frees_the_carrier_eV": {"HSE06": 5.39, "DD-r²SCAN": 5.95, "HISS": 6.05, "r²SCAN": 4.76}, "doubts_on_the_cross_section": "In HSE06 the capture releases over three times its relaxation energy, where one vibration gives far too little, and other routes usually take over. An attractive centre often captures much faster through its hydrogen-like states.", "direct_multiphonon_cross_section_at_300_K_cm²": {"HSE06": "under 1e-24", "DD-r²SCAN": "under 1e-24", "HISS": "under 1e-24", "r²SCAN": "under 1e-24"}, "in_HSE06": {"coupling_eV_per_u½Å": 0.0064, "coupling_taken_at": "Ca_Al–v_Al(-1)", "Sommerfeld_factor_at_300_K": 32.0}}, "agreement_between_methods": {"the_level_lies": {"in the gap's upper half": "HSE06, DD-r²SCAN, HISS and r²SCAN"}, "the_lower_barrier_on_the_curves_is": {"the electron's": "HSE06, DD-r²SCAN, HISS and r²SCAN"}, "the_electron's_capture_is": {"inverted": "HSE06, DD-r²SCAN, HISS and r²SCAN"}, "the_hole's_capture_is": {"inverted": "HSE06, DD-r²SCAN, HISS and r²SCAN"}, "range_of_λ_among_the_hybrids_as_percent_of_its_mean": 8}, "atoms_in_HSE06": {"orbital_that_takes_the_carrier": "By Löwdin's projections at x = 0.5 and one k-point, which can make like atoms differ, it has 38% on Al5 (mostly p), 9% on N2 (mostly s), 9% on Al4 (mostly p), 6% on Al3 (mostly p) and 6% on N10 (mostly p), and 6% on the half of the atoms that is furthest from the defect.", "bonds_and_near_distances_that_change_most_Å_from_-1_to_-2": ["N1–Ca1 2.402 → 2.302", "N1–N4 3.300 → 3.393", "N1–N3 3.259 → 3.336", "Al5–N9 1.807 → 1.879", "N10–Al6 1.964 → 1.893", "N2–N4 3.317 → 3.247", "Al2–N1 1.988 → 1.922", "Al5–N8 1.819 → 1.884", "Al1–N1 1.982 → 1.917"], "shortest_distances_between_a_vacancy's_neighbours_Å": ["N–N 1.38 → 1.36 (3.11 in the perfect crystal)", "N–N 3.29 → 3.22 (3.11 in the perfect crystal)", "N–N 3.32 → 3.25 (3.07 in the perfect crystal)", "N–N 3.26 → 3.34 (3.11 in the perfect crystal)", "N–N 3.30 → 3.39 (3.07 in the perfect crystal)", "N–N 3.43 → 3.45 (3.07 in the perfect crystal)"], "columns": "atom | place at x = 0, in Å from the defect's middle | move to x = 1, in Å | moments at x = 0 and 1, in μB | Bader charges likewise", "nearest_atoms": ["N1 | 0.55 -0.69 -0.47 | -0.22 -0.02 -0.02 | 0.37 0.33 | -1.25 -1.34", "Ca1 | -1.38 0.50 0.30 | -0.05 0.02 0.01 | 0.03 0.04 | 1.48 1.48", "N2 | 1.93 -0.69 -0.46 | -0.23 0.02 0.03 | 0.39 0.55 | -1.23 -1.20", "Al1 | -0.21 -2.30 0.41 | -0.04 -0.01 -0.01 | 0.02 0.02 | 2.46 2.46", "Al2 | -0.20 -0.37 -2.29 | -0.04 -0.01 -0.01 | 0.02 0.02 | 2.46 2.47", "N3 | 1.15 2.50 -0.28 | 0.01 0.01 0.00 | 0.00 0.01 | -2.41 -2.41", "N4 | 1.16 0.53 2.53 | 0.01 0.00 0.02 | 0.00 0.00 | -2.42 -2.42", "N5 | -1.90 2.57 -0.27 | 0.00 0.02 -0.01 | 0.00 0.00 | -2.39 -2.40", "N6 | -1.89 0.54 2.51 | 0.00 0.00 0.02 | 0.00 0.00 | -2.40 -2.41", "N7 | -3.52 -0.40 -0.24 | 0.02 -0.01 -0.01 | 0.00 0.01 | -2.41 -2.41", "Al3 | 2.65 -0.35 -2.22 | 0.00 0.03 0.13 | 0.02 0.12 | 2.47 2.43", "Al4 | 2.65 -2.26 0.40 | 0.02 0.12 -0.02 | 0.03 0.14 | 2.47 2.42", "Al5 | -7.93 0.71 0.48 | -0.12 -0.16 -0.08 | 0.02 0.33 | 2.42 1.91", "Al6 | -4.96 0.54 0.38 | 0.01 0.00 0.00 | 0.00 0.01 | 2.48 2.48", "N8 | -8.15 0.54 2.28 | 0.03 0.01 0.01 | 0.01 0.04 | -2.49 -2.50", "N9 | -8.14 2.36 -0.21 | 0.01 -0.04 0.01 | 0.00 0.03 | -2.49 -2.50", "N10 | -6.61 -0.34 -0.21 | 0.09 0.00 0.01 | 0.00 0.06 | -2.48 -2.50"]}, "curves_in_HSE06": {"columns": "x | Q in u½Å | the cell's energy in eV above its own minimum, of Ca_Al–v_Al(-1) | of Ca_Al–v_Al(-2). Brackets mark a point that the curve leaves out, as one charge's electrons are changing their state there or before it, and a dash one that wasn't obtained.", "points": ["-1.65 | -3.52 | 2.590 | –", "-1.19 | -2.56 | 1.392 | –", "-0.77 | -1.66 | 0.594 | (2.457)", "-0.37 | -0.79 | 0.137 | (1.760)", "0.00 | 0.00 | 0.000 | 1.015", "0.25 | 0.54 | 0.064 | 0.590", "0.50 | 1.07 | 0.258 | 0.269", "0.75 | 1.61 | 0.582 | 0.069", "1.36 | 2.91 | 1.903 | 0.147", "1.72 | 3.69 | (2.955) | 0.605", "2.10 | 4.49 | – | 1.401", "2.49 | 5.33 | – | 2.592"]}, "host_crystal": {"primitive_cell_Å": ["3.1071 0.0000 0.0000", "-1.5536 2.6908 0.0000", "0.0000 0.0000 4.9789"], "supercell_matrix": [[-4, 0, 0], [1, -2, 2], [2, 5, 0]], "nearest_image_Å": 12.4, "means_over_directions_in_r²SCAN": {"optical_permittivity": 4.24, "static_permittivity": 8.23, "mean_longitudinal_optical_phonon_meV": 113}, "masses_of_one_band_and_valley_in_HSE06": {"electron": {"density_of_states": 0.3, "harmonic_mean": 0.3}, "hole": {"density_of_states": 1.6, "harmonic_mean": 0.64}}}, "notes_on_the_results": {"notes_with_values_in_HSE06_unless_they_name_another_method": ["In r²SCAN the search's lowest Ca_Al–v_Al(-1) had a net spin of 3 μB, but that method's values here are at HSE06's spin.", "This Ca_Al–v_Al(-2) lies 1.68 eV above the lowest that was found at that charge, and so is metastable. The level between the two charges' lowest states is at 2.50 eV from the valence band's edge.", "At the other charge's structure Ca_Al–v_Al(-2) has a lower electronic state than the one whose values are given: by 1.18 eV in HSE06 (net spin 0 μB) and 1.20 eV in r²SCAN (net spin 0 μB).", "In the search for starts this pair at -2 lay above its separated parts at every Fermi level, so there it isn't bound, and would last only while they can't move."]}, "run_times": ["HSE06 relaxation and search for lower electronic states in our DFT code, 4 runs (159 atoms): 17 to 30 s each on one H100.", "HSE06 in our DFT code: both charges' relaxations, the points of both curves, and the searches for lower electronic states (159 atoms): 116 s on one H100.", "HSE06 relaxation of the perfect supercell, and band edges in the primitive cell, in our DFT code (160 atoms): 16 s on one H200.", "HSE06 electron–phonon couplings with the band edges in our DFT code (159 atoms): 100 s on one H100.", "DD-r²SCAN in our DFT code: both charges' relaxations, the points of both curves, and the searches for lower electronic states (159 atoms): 173 s on one H100.", "DD-r²SCAN relaxation of the perfect supercell, and band edges in the primitive cell, in our DFT code (160 atoms): 17 s on one H200.", "HISS in our DFT code: both charges' relaxations, the points of both curves, and the searches for lower electronic states (159 atoms): 187 s on one H100.", "HISS relaxation of the perfect supercell, and band edges in the primitive cell, in our DFT code (160 atoms): 34 s on one H200.", "r²SCAN in our DFT code: both charges' relaxations, the points of both curves, and the searches for lower electronic states (159 atoms): 578 s on 32 vCPUs (AMD EPYC 9755).", "r²SCAN relaxation of the perfect supercell, and band edges in the primitive cell, in our DFT code (160 atoms): 12 s on one H200."]}